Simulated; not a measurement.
{"material": "amorphous Si₆₃Al₃₇ oxide", "family": "silicate glasses and oxynitrides", "design": {"base": "Al", "second": "Si", "second_percent": 63, "third": null, "third_percent": 0, "fourth": null, "fourth_percent": 0, "nitrogen": 0}, "nominal_atomic_percent": {"Al": 13.14, "O": 64.48, "Si": 22.38}, "method": "One cell of this glass, which learned potentials quenched from the melt and DFT then relaxed. One cell's values scatter about the glass's. Springs kept the hot anions from pairing. So fast a quench leaves more disorder than a real glass has, and the composition may really crystallise or unmix. VASP then calculated the cells in r²SCAN+rVV10 at one k-point, without spin. A cell counts as relaxed if no force is over 0.15 eV/Å. A learned potential proposes how the ions follow a strain or a field, and directions in which it slides are pinned. That can leave one cell's modulus a fifth too high. The moduli are Voigt's averages, an upper bound. Neighbours are counted within 1.32 times the cation's usual distance to its three nearest anions, and their means are over the cations. The mean bond length averages each kind of bond's median. The formation energy is from the elements' crystals and molecules, whose runs had their own cutoff and k-meshes, with no correction. The electrons' responses are plain r²SCAN's. The spectrum is of independent electrons on a finer mesh, with the empty bands raised by HSE06's shift. Tauc's line is fitted where α is 30,000 to 200,000 per cm, and no gap is given where it ends well below the cells' lowest transitions. The index is at 633 nm, from ε∞ in a finite field, with that spectrum's dispersion.", "check_against_measurements": {"summary": "Against measurements on dense films and bulk glasses of oxides and oxynitrides, this method's mean error, and its root-mean-square error in a change, were: density 1% low and 5% (45 cases); Young's modulus 18% low and 21% (29 cases); index 1% high and 3% (34 cases); dielectric constant κ 3% low and 37% (76 cases); Tauc gap 13% low and 23% (31 cases, and 1 with no value). Over amorphous materials of all sorts, they were 1% high and 2% for 50 bond lengths, and 1% high and 13% for 53 coordination numbers. No formation energy or thermal conductivity was compared.", "properties": {"density": {"bar": "met", "least_change_taken_as_resolved": "12%"}, "Young's modulus": {"bar": "missed, with an error in a change of 21% (23% among films), against a bar of 11% and 64% for predicting no change", "least_change_taken_as_resolved": "26%"}, "refractive index": {"bar": "missed, with an error in a change of 4.1% among films, against a bar of 3.5% and 19% for predicting no change", "least_change_taken_as_resolved": "7%"}, "dielectric constant κ": {"bar": "missed, with an error in a change of 37% (45% among films), against a bar of 15% and 90% for predicting no change", "least_change_taken_as_resolved": "57%"}, "Tauc gap": {"bar": "missed, with an error in a change of 23%, against a bar of 9% and 39% for predicting no change", "least_change_taken_as_resolved": "26%"}, "mean bond length": {"bar": "missed, with an error in a change of 2.7% among films, against a bar of 2% and 22% for predicting no change", "least_change_taken_as_resolved": "4%"}, "mean coordination number": {"bar": "missed, with an error in a change of 13% (15% among films), against a bar of 10% and 69% for predicting no change", "least_change_taken_as_resolved": "17%"}}}, "atoms_in_the_cell": {"Al": 14, "O": 67, "Si": 23}, "density_g_per_cm3": 2.267, "youngs_modulus_gpa": 78.212, "mean_coordination": 4.0, "mean_bond_length_angstrom": 1.672, "formation_energy_ev_per_atom": -3.005, "bulk_modulus_gpa": 49.907, "shear_modulus_gpa": 31.567, "failures": [], "structure_from_the_learned_potential": {"cubic_cell_side_angstrom": 11.551, "positions_angstrom": {"Al": [[2.579, 8.647, 8.816], [6.985, 4.01, 7.891], [4.541, 9.422, 1.331], [0.867, 4.387, 6.745], [6.139, 11.231, 11.001], [1.483, 2.315, 0.003], [9.492, 7.612, 5.823], [6.463, 4.543, 2.792], [8.432, 1.649, 2.941], [9.749, 4.786, 7.012], [6.469, 8.576, 10.708], [2.944, 5.116, 4.669], [0.077, 4.55, 1.957], [7.852, 6.427, 0.852]], "O": [[6.147, 9.79, 1.994], [3.655, 9.962, 8.485], [1.786, 3.143, 10.102], [8.72, 10.163, 8.659], [0.207, 7.726, 0.348], [3.769, 1.991, 8.862], [2.812, 1.325, 0.491], [9.317, 2.094, 4.352], [5.682, 7.345, 5.401], [4.893, 0.371, 7.149], [5.273, 5.254, 1.828], [1.549, 5.878, 9.813], [10.188, 4.296, 1.151], [1.871, 3.257, 7.46], [6.271, 9.775, 7.63], [6.451, 9.731, 4.583], [3.598, 4.647, 8.858], [9.381, 0.351, 10.583], [10.909, 7.309, 9.482], [8.671, 7.861, 1.331], [7.844, 5.616, 2.465], [3.075, 6.265, 3.422], [6.117, 2.598, 7.929], [8.994, 5.879, 5.819], [4.203, 8.673, 3.627], [8.665, 3.994, 7.993], [8.399, 8.429, 6.792], [10.833, 8.563, 2.695], [4.283, 9.583, 6.027], [1.718, 7.827, 7.504], [6.288, 7.05, 0.182], [2.448, 3.547, 4.147], [8.876, 7.407, 4.012], [9.588, 4.611, 3.824], [9.254, 1.293, 1.531], [3.455, 10.677, 1.818], [1.952, 1.194, 2.938], [5.886, 0.524, 9.561], [6.22, 0.881, 0.708], [4.473, 1.436, 2.628], [4.47, 4.942, 5.423], [10.868, 3.726, 5.939], [7.223, 8.041, 9.253], [1.291, 9.115, 9.92], [11.183, 7.563, 5.858], [1.601, 5.697, 5.803], [7.588, 10.074, 10.991], [10.254, 9.483, 10.739], [3.664, 7.367, 9.379], [3.894, 5.602, 11.254], [2.025, 8.126, 4.911], [6.889, 5.142, 4.527], [5.163, 9.712, 11.192], [11.439, 1.674, 0.119], [6.856, 2.771, 2.614], [0.033, 3.192, 3.413], [8.598, 9.875, 3.104], [10.759, 4.76, 10.232], [7.051, 0.439, 3.182], [4.107, 7.734, 1.263], [8.335, 5.341, 11.185], [0.362, 6.15, 2.437], [1.816, 8.376, 2.356], [1.492, 3.483, 1.554], [9.106, 2.812, 10.911], [6.408, 5.435, 7.147], [11.289, 5.311, 7.811]], "Si": [[4.756, 10.323, 7.405], [7.648, 9.066, 8.064], [9.035, 10.393, 10.222], [3.199, 5.912, 9.801], [0.434, 7.682, 1.927], [9.249, 8.456, 2.676], [9.563, 4.317, 11.221], [5.986, 1.376, 2.17], [7.028, 10.276, 3.192], [11.502, 8.487, 10.477], [2.796, 7.831, 3.513], [8.467, 5.75, 4.116], [4.796, 6.396, 0.772], [3.154, 0.669, 1.895], [1.215, 7.401, 6.083], [1.638, 2.756, 3.055], [9.852, 1.522, 0.031], [2.756, 3.227, 8.831], [5.151, 8.823, 4.944], [0.012, 5.849, 9.397], [10.321, 3.322, 4.443], [5.189, 1.373, 8.401], [5.775, 5.768, 5.742]]}}, "structure_relaxed_by_dft": {"cubic_cell_side_angstrom": 11.536, "positions_angstrom": {"Al": [[2.588, 8.634, 8.813], [6.984, 4.018, 7.895], [4.532, 9.405, 1.334], [0.868, 4.379, 6.727], [6.123, 11.207, 10.991], [1.483, 2.329, 0.006], [9.484, 7.6, 5.805], [6.457, 4.536, 2.8], [8.415, 1.654, 2.952], [9.746, 4.787, 7.007], [6.445, 8.553, 10.699], [2.943, 5.105, 4.661], [0.058, 4.547, 1.967], [7.838, 6.411, 0.841]], "O": [[6.139, 9.769, 1.986], [3.652, 9.958, 8.477], [1.802, 3.158, 10.094], [8.707, 10.142, 8.658], [0.202, 7.684, 0.343], [3.77, 1.985, 8.852], [2.812, 1.338, 0.496], [9.299, 2.079, 4.369], [5.678, 7.338, 5.398], [4.899, 0.375, 7.132], [5.264, 5.237, 1.834], [1.555, 5.883, 9.798], [10.159, 4.311, 1.146], [1.881, 3.263, 7.448], [6.267, 9.762, 7.61], [6.447, 9.72, 4.576], [3.614, 4.648, 8.843], [9.364, 0.343, 10.587], [10.888, 7.298, 9.461], [8.651, 7.847, 1.322], [7.834, 5.609, 2.455], [3.076, 6.247, 3.407], [6.122, 2.603, 7.935], [8.993, 5.868, 5.803], [4.206, 8.659, 3.614], [8.662, 4.012, 8.004], [8.391, 8.408, 6.783], [10.822, 8.57, 2.675], [4.273, 9.575, 6.015], [1.755, 7.806, 7.491], [6.267, 7.028, 0.179], [2.428, 3.542, 4.147], [8.875, 7.403, 3.999], [9.569, 4.591, 3.806], [9.24, 1.308, 1.539], [3.454, 10.664, 1.825], [1.932, 1.187, 2.929], [5.883, 0.508, 9.544], [6.192, 0.879, 0.704], [4.46, 1.442, 2.637], [4.468, 4.928, 5.415], [10.859, 3.735, 5.929], [7.208, 8.027, 9.246], [1.29, 9.09, 9.906], [11.175, 7.562, 5.866], [1.605, 5.692, 5.793], [7.569, 10.048, 10.984], [10.239, 9.463, 10.738], [3.684, 7.363, 9.378], [3.871, 5.582, 11.251], [2.026, 8.112, 4.891], [6.882, 5.148, 4.524], [5.146, 9.692, 11.175], [11.425, 1.689, 0.107], [6.85, 2.77, 2.616], [0.023, 3.189, 3.399], [8.589, 9.87, 3.091], [10.753, 4.75, 10.217], [7.036, 0.437, 3.166], [4.095, 7.72, 1.264], [8.313, 5.338, 11.143], [0.338, 6.144, 2.467], [1.818, 8.363, 2.338], [1.479, 3.49, 1.547], [9.085, 2.808, 10.89], [6.397, 5.437, 7.154], [11.288, 5.308, 7.796]], "Si": [[4.751, 10.312, 7.39], [7.638, 9.046, 8.051], [9.019, 10.372, 10.223], [3.204, 5.905, 9.792], [0.431, 7.666, 1.926], [9.238, 8.452, 2.66], [9.545, 4.316, 11.195], [5.971, 1.38, 2.167], [7.019, 10.265, 3.184], [11.484, 8.465, 10.468], [2.8, 7.815, 3.494], [8.462, 5.745, 4.099], [4.782, 6.376, 0.78], [3.145, 0.671, 1.899], [1.225, 7.39, 6.073], [1.627, 2.752, 3.046], [9.836, 1.526, 0.039], [2.765, 3.227, 8.817], [5.146, 8.81, 4.935], [0.016, 5.839, 9.379], [10.302, 3.31, 4.441], [5.191, 1.372, 8.389], [5.769, 5.762, 5.739]]}}, "run_times": ["melt and quench on the learned potential PET-MAD-S 1.6 (with VASP's single points, to correct its pressure), 5 runs (96 to 104 atoms): 5,794 to 7,646 s each on 4 vCPUs (AMD EPYC).", "r²SCAN+rVV10 relaxation in VASP, 6 runs (96 to 104 atoms): 206 to 444 s each on 16 vCPUs (AMD EPYC, Intel Xeon).", "r²SCAN response to a field in VASP, 4 runs (96 to 104 atoms): 847 to 1,836 s each on 16 vCPUs (AMD EPYC, Intel Xeon).", "r²SCAN+rVV10 force constants in VASP, 4 runs (96 to 104 atoms): 423 to 668 s each on 16 vCPUs (AMD EPYC, Intel Xeon).", "r²SCAN+rVV10 elastic constants in VASP, 6 runs (96 to 104 atoms): 647 to 1,533 s each on 16 vCPUs (AMD EPYC, Intel Xeon).", "HSE06 levels in VASP, 4 runs (96 to 104 atoms): 106 to 157 s each on 16 vCPUs (AMD EPYC, Intel Xeon).", "r²SCAN optical spectrum in VASP, 4 runs (96 to 104 atoms): 312 to 807 s each on 16 vCPUs (AMD EPYC, Intel Xeon).", "r²SCAN response to a field in VASP (again, by damped steps, as the Born charges had missed their sum rule), 2 runs (96 to 101 atoms): 926 to 1,454 s each on 16 vCPUs (AMD EPYC, Intel Xeon).", "melt and quench on the learned potential PET-MAD-S 1.6 (101 atoms): 3,654 s on 4 vCPUs (Intel Xeon)."]}